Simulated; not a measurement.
{"formula": "Ta3C2", "space_group": "R-3m", "property": "electron–phonon coupling and superconductivity", "method": {"name": "Harmonic phonons and their coupling to the electrons by linear response in r²SCAN, without spin–orbit coupling, and then the isotropic Eliashberg equations, with an assumed μ* of 0.13, the conventional value (arXiv:cond-mat/9604124), which we take at the phonons' root mean square energy", "program": "dft", "known_error": "In our tests on 39 superconductors it gave 0.3 to 5.5 times the measured transition temperature, and typically 1.3 times, on 20 its λ was typically 1.5 times the value inferred from experiment, and a few metals that hardly superconduct, or don't, got transitions of up to 12 K."}, "notes": ["The mesh of phonons stands for a supercell 12 Å wide. The electrons' smearing of 0.4 eV, with which the phonons were calculated, can hide a weak charge-density wave. For the sums over the Fermi surface, the phonons and their coupling were interpolated onto a much denser mesh.", "Spin–orbit coupling is left out, which may matter with Ta.", "A transition temperature of zero means that none was found down to 0.1 K.", "Our own script gets the gap at 0 K, which is Δ and not 2Δ, from the isotropic transition by Mitrović's fit, the coherence length from that gap, and the penetration depth from λ and the plasma energy, as means over directions for a crystal without defects."], "caution": "Some of these results are doubtful; see the notes after them.", "values": {"electron_phonon_coupling_lambda": 0.38, "lambda_by_the_element_that_moves": {"Ta": 0.27, "C": 0.1}, "three_lowest_branches_share_of_lambda_percent": 28, "most_strongly_coupled_share_of_the_zone_that_gives_half_of_lambda_percent": 41, "superconducting_temperature_K": 0.28, "superconducting_temperature_at_other_mu_star_K": {"0.10": 0.74, "0.16": 0}, "superconducting_temperature_anisotropic_K": 0.27, "superconducting_temperature_by_mcmillans_formula_K": 0.35, "superconducting_temperature_by_allen_and_dynes_formula_K": 0.35, "superconducting_gap_meV": 0.043, "london_penetration_depth_nm": 44, "coherence_length_nm": 2600, "sommerfeld_coefficient_with_phonon_enhancement_mJ_per_K2_per_mol_of_formula_units": 4.0, "states_of_both_spins_at_fermi_level_per_eV_per_atom": 0.25, "plasma_energy_eV": 5.3, "root_mean_square_fermi_speed_1e6_m_per_s": 0.75, "coupling_weighted_logarithmic_mean_phonon_energy_meV": 26, "coupling_weighted_root_mean_square_phonon_energy_meV": 44, "lambda_times_mean_square_phonon_energy_meV2": 720, "phonon_energy_below_which_half_of_lambda_lies_meV": 20, "highest_phonon_energy_meV": 84}, "structure": {"cell": {"a": 3.134, "c": 22.419}, "sites": [["Ta", "3a", 0, 0, 0], ["Ta", "6c", 0, 0, 0.2207], ["C", "6c", 0, 0, 0.3919]], "relaxed_in": "r²SCAN", "starting_structure": "a calculated one from the Alexandria database"}, "ground_state": {"method": "r²SCAN", "program": "dft", "energy_above_hull_meV_per_atom": 3, "magnetic_order": "none"}, "notes_on_the_results": {"notes": ["The anisotropic transition temperature is from equations that let the gap vary over the Fermi surface, and follow the density of states away from the Fermi level. At a quarter of that temperature, the middle 90% of the states at the Fermi level have gaps of 0.032 to 0.046 meV, a spread of 37% of their mean. With a transition under 1 K, that spread is unsure, and isn't among the values.", "With an eighth of the points on the mesh for the Fermi surface, λ comes out within 1%, and the transition within 0.1 K. The full mesh's density of states is within 3% of the converged one. The phonons' own mesh wasn't refined. The phonons were calculated directly at none of the wavevectors that would double the primitive cell, so an instability there could be missed."]}, "run_times": {"this_property": ["r²SCAN single point, 2 runs (5 atoms): 6 s (169 k-points) and 11 s (1,728 k-points) on 4 vCPUs (Intel Xeon).", "r²SCAN relaxation (5 atoms, 722 k-points, 4 steps): 11 s on 4 vCPUs (Intel Xeon).", "r²SCAN DFPT electron–phonon coupling with its ground state, Boltzmann resistivity and Eliashberg equations (5 atoms, 675 k-points, 25-point q-mesh, 12,800-point fine k- and q-mesh): 21 min on 60 vCPUs (Intel Xeon).", "Together these used 21 vCPU-hours."]}}